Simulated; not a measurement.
{"formula": "InO(OH)", "space_group": "P2_13", "property": "orbital make-up of the electronic states", "method": {"name": "r²SCAN, with Löwdin's projections of the states", "program": "our DFT code", "known_error": "In our tests on 61 crystals, our DFT code and VASP agreed within 0.05 eV on a centre and 1 point on a share nine times in ten, but another choice of orbitals often changes a share by 10 to 60% of itself, and typically moves a centre by 0.1 eV, or by 0.3 for an early metal's d and 0.7 for a metal's p."}, "notes": ["Our DFT code projects the states on free atoms' orbitals, made orthogonal by Löwdin's method, and our own script averages over energy, so counts and shares are approximate.", "A shell's centre is the mean energy of the middle 80% of its filled states, over all its element's atoms, and its marks are the means around their 10% and 90% points. Its count includes its share of the bonds, so a formally empty shell has one too.", "What a shell has below the lowest energy that is counted, as in the 2s bands of N, O and F, is left out, so its count can be short.", "Energies are from the valence-band top, and states are counted down to −12 eV, or −17 for In 5s. A shell may have gaps between its marks, so its centre is a mean and needn't be a level. Weight in a distant band can pull a mark far out, and the centre too.", "The shares of the highest filled and the lowest empty state are means over any states that are degenerate with them. Those within 0.3 eV can differ, since a flatter band nearby can outweigh that state.", "The rest of the states lies in shells that aren't named, such as most elements' outer s, or in no orbital, as between the atoms.", "These states are calculated without spin–orbit coupling, which would split In 5p.", "The remaining notes are on the crystal's structure and ground state.", "The gap of an oxide of Zn, Cd, In or tetravalent Sn in r²SCAN is often half the real one."], "values": {"filled_shells": {"In 5s": {"electrons_per_atom": 0.6, "centre_eV": -4.53, "lower_mark_eV": -5.6, "upper_mark_eV": -2.8}, "In 5p": {"electrons_per_atom": 0.7, "centre_eV": -2.85, "lower_mark_eV": -5.5, "upper_mark_eV": -1.1}, "O 2p": {"electrons_per_atom": 4.9, "centre_eV": -2.15, "lower_mark_eV": -5.4, "upper_mark_eV": -0.2}, "H 1s": {"electrons_per_atom": 0.3, "centre_eV": -5.42, "lower_mark_eV": -5.8, "upper_mark_eV": -3.6}}, "shares_within_0.3_eV_of_the_valence_band_top_percent": {"O 2p": 96, "In 5p": 1, "the rest": 3}, "shares_within_0.3_eV_of_the_conduction_band_bottom_percent": {"In 5s": 58, "O 2p": 7, "H 1s": 5, "In 5p": 2, "the rest": 29}, "shares_of_the_highest_filled_state_percent": {"O 2p": 96, "the rest": 3}, "shares_of_the_lowest_empty_state_percent": {"In 5s": 62, "H 1s": 6, "O 2p": 1, "the rest": 31}}, "structure": {"cell": {"a": 5.343}, "sites": [["In", "4a", 0.011, 0.011, 0.011], ["O", "4a", 0.3628, 0.3628, 0.3628], ["O", "4a", 0.6355, 0.6355, 0.6355], ["H", "4a", 0.4742, 0.4742, 0.4742]], "relaxed_in": "r²SCAN", "starting_structure": "a calculated one from the Open Quantum Materials Database"}, "ground_state": {"method": "r²SCAN", "program": "our DFT code", "energy_above_hull_meV_per_atom": 35, "magnetic_order": "none"}, "notes_on_the_results": {"notes": ["The remaining notes are on the crystal's structure and ground state.", "The crystal lies 35 meV per atom above another structure of this formula, a measured one (COD 1527723) in space group Pmn2_1."]}, "run_times": {"this_property": ["Our DFT code, r²SCAN single point with density of states (16 atoms, 5×5×5 k-mesh, 11×11×11 k-mesh for the density of states): 9 s on 16 vCPUs (AMD EPYC)."]}}